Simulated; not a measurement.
{"formula": "Cs3Cu2Cl5", "space_group": "Pnma", "property": "spin–orbit splittings at the band edges", "method": {"name": "r²SCAN with spin–orbit coupling", "program": "dft", "known_error": "In our tests on 11 semiconductors with no atom heavier than tellurium, r²SCAN's split-off energies were typically 5% under the measured ones (in Carrier and Wei, arXiv:cond-mat/0403409), while its gaps are usually too narrow, and its spin splittings have had only one test against measurement (Sakano et al., arXiv:1205.3005)."}, "notes": ["The bands, and so the gap, were made self-consistent with spin–orbit coupling, with no atom moved.", "The crystal has an inversion, which with time reversal keeps every level twofold, so no band's spins are split.", "Coordinates of k are in the reciprocal axes of the conventional cell.", "The remaining notes are on the crystal's structure and ground state.", "r²SCAN binds monovalent Cu in halides too weakly against divalent Cu and the metal, by 0.3 to 0.5 eV for each Cu atom in our tests against measurement. So it makes the real CuCl, CuBr and CuI unstable, and halides with less Cu too stable.", "r²SCAN+rVV10 puts Cu's and Ag's filled d levels too high, so such a compound's gap is typically 1 to 2 eV too narrow, and can close."], "caution": "The crystal's structure or ground state is in some doubt; see the notes after the results.", "values": {"r²SCAN_gap_without_the_coupling_eV": 2.97, "r²SCAN_gap_with_the_coupling_eV": 2.95, "valence_top_at": "zone-boundary point k = (0.5, 0, 0.5)", "conduction_bottom_at": "Γ", "valence_spin_splitting_meV": 0, "valence_spin_splitting_coefficient_α_eV_Å": 0, "conduction_spin_splitting_meV": 0, "conduction_spin_splitting_coefficient_α_eV_Å": 0}, "structure": {"cell": {"a": 9.154, "b": 10.459, "c": 12.788}, "sites": [["Cs", "4c", 0.1011, 0.25, 0.0486], ["Cs", "8d", 0.0402, 0.5116, 0.3182], ["Cu", "4c", 0.202, 0.25, 0.4435], ["Cu", "4c", 0.2627, 0.25, 0.6315], ["Cl", "4c", 0.1773, 0.25, 0.7928], ["Cl", "4c", 0.3018, 0.25, 0.2858], ["Cl", "4c", 0.4686, 0.25, 0.0091], ["Cl", "8d", 0.191, 0.564, 0.051]], "relaxed_in": "r²SCAN+rVV10", "starting_structure": "a measured one from the Crystallography Open Database"}, "ground_state": {"method": "r²SCAN+rVV10", "program": "dft", "energy_above_hull_meV_per_atom": 9, "magnetic_order": "none"}, "notes_on_the_results": {"notes": ["Without the coupling, neither edge is a threefold level that lies clear of the other bands, so no split-off energy is given.", "The remaining notes are on the crystal's structure and ground state.", "The crystal's relaxation moved far from the starting structure."]}, "run_times": {"this_property": ["r²SCAN single point (40 atoms, 8 k-points): 26 s on 4 vCPUs (AMD EPYC).", "r²SCAN single point (40 atoms, 36 k-points): 21 s on 16 vCPUs (AMD EPYC).", "r²SCAN single point with band energies, 2 runs (40 atoms, 8 k-points): 18 s (bands at 15 k-points) and 48 s (bands at 47 k-points) on 16 vCPUs (AMD EPYC).", "r²SCAN+SOC single point with band energies (40 atoms, 8 k-points, with a search for the band edges over many further k-points): 60 s on 16 vCPUs (AMD EPYC).", "Together these used 41 vCPU-minutes."]}}